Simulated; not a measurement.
{"formula": "SmTe", "space_group": "Fm-3m", "property": "the gap and the moments in a hybrid functional", "method": {"name": "a hybrid functional, starting from the crystal as relaxed in r²SCAN+U (U = 5 eV on Sm)", "program": "dft", "settings": {"hybrid": "B3LYP"}, "run_in": "B3LYP", "as_run": ["The DFT code calculated the crystal as relaxed in r²SCAN+U, with no atom moved and in its magnetic order, in B3LYP, which has 20% exact exchange at every range, with parameters fitted to molecules."], "in_general": "Bands and any moments are made self-consistent in the hybrid from the ground state's magnetic order, with atoms held and without spin–orbit coupling. The less a crystal screens, the more exact exchange it needs. In our tests against 125 nonmagnetic solids' measured gaps, HSE06 was mostly nearer where PBE0 gave under 5 eV, which averaged 0.5 too wide. PBE0 was nearer above. Beyond 6.5 eV both fell short. The DFT code gives the levels and the moments, and our own scripts find the band edges among them.", "caveats": ["Spin–orbit coupling, which is left out, may narrow this gap. In our tests on 257 tellurides, pooled over methods from PBE and r²SCAN to hybrids and G₀W₀, it took 0.2 eV off the gap in the median, and up to 0.6.", "Its ground states have the 4f electrons of Sm in the valence, without multiplets, so a moment is a spin moment alone. The real Sm²⁺ ion has no moment in its ground state, since its orbital moment cancels its spin. So the magnetic order here isn't real, though in our tests with r²SCAN+U it moved the gap by 0.5 eV."]}, "notes": ["The DFT code calculated the crystal as relaxed in r²SCAN+U, with no atom moved and in its magnetic order, in B3LYP, which has 20% exact exchange at every range, with parameters fitted to molecules."], "values": {"band_gap_by_B3LYP_in_eV": 1.2}, "structure": {"cell": {"a": 6.65}, "sites": [["Sm", "4a", 0, 0, 0], ["Te", "4b", 0.5, 0.5, 0.5]], "relaxed_in": "r²SCAN+U (U = 5 eV on Sm)", "starting_structure": "a measured one from the Crystallography Open Database"}, "notes_on_the_results": {"notes": ["Band gap (B3LYP): 1.20 eV, indirect. The least direct gap is 1.40 eV. That is in the zone of the magnetic cell, which is twice as large as the crystal's primitive cell and folds its bands. Spin–orbit coupling, which is left out, may narrow this gap. In our tests on 257 tellurides, pooled over methods from PBE and r²SCAN to hybrids and G₀W₀, it took 0.2 eV off the gap in the median, and up to 0.6. r²SCAN+U's own gap is 1.04 eV, and its least direct gap is 1.49 eV.", "Moments in B3LYP: Sm 5.93 (5.95 before) μB, with a net moment of 0.00 μB per formula unit."]}, "run_times": {"this_calculation": ["B3LYP single point with band energies, stopped by an error, 2 runs (4 atoms, 49 k-points, bands at 3 k-points, spin-polarised): 2.1 to 2.2 min each on 16 vCPUs.", "PBEsol+U single point, 2 runs (4 atoms, 25 k-points, spin-polarised): 2 s each on 4 vCPUs (AMD EPYC).", "PBEsol+U search for the lowest filling of the orbitals (4 atoms, 25 k-points, spin-polarised, light settings): 6 s on 4 vCPUs (AMD EPYC).", "B3LYP single point with band energies (4 atoms, 49 k-points, bands at 3 k-points, spin-polarised): 37 s on 16 vCPUs (AMD EPYC).", "Together these used 80 vCPU-minutes."]}}